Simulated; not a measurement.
{"formula": "YSc(AsO4)2", "space_group": "I-4m2", "property": "phonon spectrum", "method": {"name": "harmonic phonons by finite displacements in r²SCAN", "program": "The DFT code for the forces and phonopy 4.13 for the interpolation, with our own scripts for the force constants and sums", "known_error": "In our tests of r²SCAN on insulators without moments, the highest optical frequency at Γ, without any longitudinal shift, was typically 1.3% from the measured one (91 crystals) and the entropy at 298 K 1.2% (62), with nine in ten within about 6 and 4%, but one soft polar mode was 30% too low."}, "notes": ["The force constants are from frozen waves at 4 distinct wavevectors, on a superlattice that is at least 11 Å across.", "The LO–TO splitting is from Born charges and ε∞ found by perturbation theory with r²SCAN.", "The optical frequencies at Γ are without the shift of the longitudinal modes.", "The sums over the modes are given whether or not the crystal survives to each temperature, and leave out anharmonicity and thermal expansion.", "An instability between the calculated wavevectors could be missed, as could a weak one to a uniform strain.", "The Debye temperature is that of a Debye spectrum with the same mean frequency, and can lie far from the usual one, which rests on the sound waves.", "The dispersion's lines are in the reciprocal axes of the conventional cell, and run from Γ up to the wave that doubles the primitive cell. A point with * is interpolated, which is least sure for the lowest branches, and can make a real mode imaginary. At ζ = 0 the longitudinal modes have their shift for that direction.", "Wavevectors q are in the reciprocal axes of the conventional cell.", "The remaining notes are on the crystal's structure and ground state.", "The gap in r²SCAN is typically 20 to 30% too narrow, by our tests."], "values": {"has_imaginary_modes": false, "highest_frequency_cm-1": 962, "optical_frequencies_at_gamma_cm-1": [88, 135, 135, 166, 166, 183, 210, 220, 222, 222, 232, 269, 269, 290, 311, 311, 321, 321, 345, 393, 435, 435, 451, 490, 516, 775, 775, 826, 838, 838, 857, 910, 916], "highest_longitudinal_frequency_at_gamma_cm-1": 956, "frequencies_at_zone_boundary_cm-1": {"q = (0, 0, 1)": [75, 75, 133, 149, 158, 158, 180, 180, 185, 206, 206, 211, 233, 255, 279, 279, 284, 287, 287, 289, 332, 332, 442, 447, 447, 448, 476, 514, 774, 774, 844, 844, 850, 882, 910, 946], "q = (1/2, 0, 1/2)": [94, 117, 117, 127, 137, 143, 164, 193, 210, 218, 232, 233, 244, 249, 267, 276, 278, 291, 296, 321, 350, 364, 397, 423, 423, 452, 509, 536, 777, 799, 828, 837, 854, 871, 910, 952], "q = (1/2, 1/2, 0)": [113, 114, 139, 143, 164, 164, 171, 178, 182, 204, 206, 229, 232, 235, 242, 256, 269, 294, 297, 304, 358, 384, 417, 426, 452, 459, 484, 519, 777, 815, 851, 853, 862, 903, 908, 910]}, "dispersion_cm-1": {"(ζ, 0, 0)": {"ζ = 0": [0, 0, 0, 88, 135, 135, 166, 166, 183, 210, 220, 222, 232, 267, 269, 274, 290, 311, 312, 321, 345, 393, 404, 435, 436, 451, 490, 516, 775, 823, 826, 838, 857, 909, 910, 916], "ζ = 1/2*": [53, 91, 132, 136, 152, 157, 169, 179, 189, 196, 220, 229, 236, 237, 240, 270, 275, 292, 301, 319, 332, 377, 423, 435, 443, 466, 481, 518, 776, 801, 841, 852, 862, 883, 911, 932], "ζ = 1": [75, 75, 133, 149, 158, 158, 180, 180, 185, 206, 206, 211, 233, 255, 279, 279, 284, 287, 287, 289, 332, 332, 442, 447, 447, 448, 476, 514, 774, 774, 844, 844, 850, 882, 910, 946]}, "(ζ, ζ, 0)": {"ζ = 0": [0, 0, 0, 88, 135, 135, 166, 166, 183, 210, 220, 222, 232, 267, 269, 274, 290, 311, 312, 321, 345, 393, 404, 435, 436, 451, 490, 516, 775, 823, 826, 838, 857, 909, 910, 916], "ζ = 1/4*": [66, 77, 101, 111, 141, 157, 165, 180, 181, 201, 213, 227, 238, 254, 256, 260, 293, 294, 297, 330, 338, 406, 408, 419, 436, 472, 479, 517, 776, 818, 838, 847, 858, 907, 909, 915], "ζ = 1/2": [113, 114, 139, 143, 164, 164, 171, 178, 182, 204, 206, 229, 232, 235, 242, 256, 269, 294, 297, 304, 358, 384, 417, 426, 452, 459, 484, 519, 777, 815, 851, 853, 862, 903, 908, 910]}, "(0, 0, ζ)": {"ζ = 0": [0, 0, 0, 88, 135, 135, 166, 166, 183, 210, 220, 222, 222, 263, 269, 269, 311, 311, 321, 321, 345, 379, 393, 435, 435, 490, 508, 524, 775, 775, 838, 838, 857, 866, 916, 956], "ζ = 1/2*": [87, 87, 120, 120, 124, 137, 137, 179, 213, 220, 235, 235, 239, 239, 269, 269, 304, 307, 307, 323, 347, 347, 400, 421, 421, 457, 511, 535, 776, 776, 837, 837, 849, 857, 913, 962], "ζ = 1": [75, 75, 133, 149, 158, 158, 180, 180, 185, 206, 206, 211, 233, 255, 279, 279, 284, 287, 287, 289, 332, 332, 442, 447, 447, 448, 476, 514, 774, 774, 844, 844, 850, 882, 910, 946]}}, "density_of_states": {"bin_width_cm-1": 50, "percent_of_modes": [0, 3, 11, 10, 13, 13, 8, 3, 8, 4, 4, 0, 0, 0, 0, 4, 7, 6, 5, 1]}, "mean_frequency_cm-1": 401, "mean_frequency_by_element_cm-1": {"Y": 208, "Sc": 234, "As": 339, "O": 462}, "debye_temperature_of_the_mean_frequency_K": 770, "widest_gap_cm-1": 238, "branch_groups": [{"branches": 28, "range_cm-1": [0, 536], "kinetic_energy_percent": {"O": 61, "As": 18, "Sc": 11, "Y": 11}}, {"branches": 8, "range_cm-1": [774, 962], "kinetic_energy_percent": {"O": 87, "As": 13}}], "zero_point_energy_meV_per_atom": 74.7, "vibrational_free_energy_meV_per_atom": {"50 K": 75, "100 K": 73, "200 K": 65, "298 K": 50, "600 K": -32, "1000 K": -194}, "vibrational_entropy_J_per_K_mol_atoms": {"50 K": 0.8, "100 K": 4.1, "200 K": 11.8, "298 K": 18.3, "600 K": 32.7, "1000 K": 44.6}, "isochoric_heat_capacity_J_per_K_mol_atoms": {"50 K": 2.3, "100 K": 7.6, "200 K": 14.5, "298 K": 18.1, "600 K": 22.6, "1000 K": 24.0}, "isochoric_specific_heat_at_298_K_J_per_g_K": 0.529, "mean_on_site_force_constant_N_per_m": {"Y": 271, "Sc": 168, "As": 799, "O": 272}, "rms_displacement_along_one_axis_at_298_K_Å": {"Y": 0.063, "Sc": 0.073, "As": 0.062, "O": 0.091}, "rms_displacement_along_one_axis_at_0_K_Å": {"Y": 0.033, "Sc": 0.043, "As": 0.033, "O": 0.059}, "rms_displacement_by_axis_at_298_K_Å": {"Y": {"c": 0.057, "perpendicular to c": 0.065}, "Sc": {"c": 0.067, "perpendicular to c": 0.075}, "As": {"c": 0.052, "perpendicular to c": 0.066}, "O": {"c": 0.077, "perpendicular to c": 0.097}}}, "structure": {"cell": {"a": 6.917, "c": 6.192}, "sites": [["Y", "2a", 0, 0, 0], ["Sc", "2c", 0, 0.5, 0.25], ["As", "2b", 0, 0, 0.5], ["As", "2d", 0, 0.5, 0.75], ["O", "8i", 0.1878, 0, 0.6749], ["O", "8i", 0.3205, 0, 0.0669]], "relaxed_in": "r²SCAN", "starting_structure": "a calculated one from the Alexandria database"}, "ground_state": {"method": "r²SCAN", "program": "dft", "energy_above_hull_meV_per_atom": 19, "magnetic_order": "none"}, "notes_on_the_results": {"notes": ["The zone's boundary is listed only where a wave doubles the cell. The softest mode there has 37% of its kinetic energy on As, 28% on Y, 24% on O and 11% on Sc, and moves the atoms mostly perpendicular to c."]}, "run_times": {"this_property": ["r²SCAN single point, 55 runs: from 11 s (12 atoms, 4×4×4 k-mesh) to 30 s (24 atoms, 32 k-points) on 4 vCPUs (AMD EPYC), summing to 20 min.", "r²SCAN DFPT permittivity and Born charges with their ground state (12 atoms, 4×4×4 k-mesh, further k-points of its own for the field's response): 19 s on 4 vCPUs (AMD EPYC).", "phonopy, phonon spectrum and thermal properties from given force constants (12 atoms): 5 s on 4 vCPUs (Intel Xeon).", "phonopy, phonon density of states from given force constants (12 atoms): 2 s on 4 vCPUs (Intel Xeon).", "phonopy, phonon dispersion from given force constants (12 atoms): 2 s on 4 vCPUs (Intel Xeon).", "Together these used 82 vCPU-minutes."]}}